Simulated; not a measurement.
{"formula": "VMoCr14", "space_group": "Cmmm", "property": "relaxed structure and formation energy", "method": {"name": "r²SCAN", "program": "dft", "known_error": "On magnetic metals in our tests, it missed measured formation enthalpies by 0.08 eV per atom and volumes by 2% on average. Its competing phases and elements may have used any of our builds. Put on one zero, their energies agreed within 0.13 meV per atom in nine of ten, but about one magnetic run in fifty ended in another state."}, "notes": ["A learned potential took the relaxation's first steps, and DFT finished it. No distortion of lower symmetry was looked for, except any that an order of spins or orbitals brings, so the crystal may be unstable against one.", "The hull is built from a list of measured and predicted phases of these elements, in the same method. Most of those were relaxed by a learned potential and then loosely by DFT, which in a few left the potential's cell as it was.", "In our tests the cohesive energies of 22 transition metals missed by 0.4 eV per atom on average, and a compound carries its elements' errors in proportion.", "The states at the Fermi level are averaged over about 0.1 eV.", "A label such as Cr1 counts that element's sites, in the structure's order.", "The formation energy is relative to bcc V, bcc Mo and antiferromagnetic bcc Cr.", "Our list of phases has no other structure of this formula, so none was compared.", "r²SCAN puts the magnetic metals Cr, Fe and Co too low in energy beside many of their compounds, so one that has been made can seem unstable, most of all where that element is among its competing phases. In our tests, the formation energies of CoSb, Co₂P, Zr₂Co, HfCo₂, FeGe, FeSi and Cr₃Si lay about 0.1 to 0.2 eV per atom above measured ones, but those of Pt's alloys with Cr or Fe (CrPt₃, FePt, FePt₃ and Fe₃Pt) lay about as far below.", "r²SCAN can give a metal moments that are too large, or that the real one lacks, and can choose the wrong order.", "r²SCAN's large moments on Cr made several metals' volumes over 5% too large in our tests."], "structure": {"cell": {"a": 5.945, "b": 8.412, "c": 8.414}, "sites": [["V", "2a", 0, 0, 0], ["Mo", "2b", 0.5, 0, 0], ["Cr", "2c", 0.5, 0, 0.5], ["Cr", "2d", 0, 0, 0.5], ["Cr", "4e", 0.25, 0.25, 0], ["Cr", "4f", 0.25, 0.25, 0.5], ["Cr", "8n", 0, 0.2489, 0.2531], ["Cr", "8o", 0.2494, 0, 0.2508]], "relaxed_in": "r²SCAN", "before_relaxation": {"source": "a calculated one from the Alexandria database", "space_group": "Cmmm", "cell": {"a": 5.788, "b": 8.156, "c": 8.201}, "sites": [["V", "2a", 0, 0, 0], ["Mo", "2b", 0.5, 0, 0], ["Cr", "2c", 0.5, 0, 0.5], ["Cr", "2d", 0, 0, 0.5], ["Cr", "4e", 0.25, 0.25, 0], ["Cr", "4f", 0.25, 0.25, 0.5], ["Cr", "8n", 0, 0.2482, 0.254], ["Cr", "8o", 0.248, 0, 0.2565]]}}, "values": {"formation_energy_eV_per_atom": 0.024, "energy_above_hull_meV_per_atom": 40, "cohesive_energy_eV_per_atom": 3.67, "band_gap_eV": 0.0, "states_at_fermi_level_per_eV_per_atom": 0.19, "unenhanced_sommerfeld_coefficient_mJ_per_K2_per_mol_of_atoms": 0.45, "density_g_per_cm3": 6.91, "volume_Å3_per_atom": 13.15, "magnetic_order": "ferrimagnetic", "kind_of_order_is_decided_in_this_method": true, "net_moment_μB_per_formula_unit": 0.18, "dimensions_of_bonding": 3, "is_polar": false, "nearest_neighbours_Å": {"Cr–Cr": 2.55, "Mo–Cr": 2.58, "V–Cr": 2.58}, "neighbours": {"V": "12 Cr (8 at 2.58 and 4 at 2.99 Å) and 2 Mo at 2.97 Å", "Mo": "12 Cr (8 at 2.58 and 4 at 3.00 Å) and 2 V at 2.97 Å", "Cr1, Cr2 and Cr4": "14 Cr (8 at 2.55 to 2.58 and 6 at 2.95 to 2.97 Å)", "Cr3": "2 V at 2.58 Å, 2 Mo at 2.58 Å and 10 Cr (4 at 2.60, 2 at 2.97 and 4 at 2.98 Å)", "Cr5": "12 Cr (8 at 2.55 to 2.60 and 4 at 2.95 to 2.97 Å), 1 V at 2.99 Å and 1 Mo at 3.00 Å", "Cr6": "12 Cr (6 at 2.57 to 2.58 and 6 at 2.97 to 2.98 Å), 1 V at 2.58 Å and 1 Mo at 2.58 Å"}, "lowest_mixture_of_other_formulas": [{"formula": "Cr", "share_of_atoms": 0.875}, {"formula": "VMo", "space_group": "Pm-3m", "share_of_atoms": 0.125, "formation_energy_eV_per_atom": -0.13, "structure_is_from": "OQMD"}], "energy_above_that_mixture_meV_per_atom": 40}, "run_times": {"relaxation_and_ground_state": ["The learned potential PET-OMat, first guess at the structure, which DFT may not use (16 atoms): 8 s on 4 vCPUs (AMD EPYC).", "r²SCAN single point (16 atoms, 48 k-points, spin-polarised): 4.0 min on 4 vCPUs (Intel Xeon).", "r²SCAN single point, 4 runs (16 atoms, spin-polarised): from 67 s (48 k-points) to 2.0 min (144 k-points, light settings) on 16 vCPUs (AMD EPYC), summing to 6.2 min.", "r²SCAN relaxation, 6 runs: from 13 s (16 atoms, 240 k-points, 5 steps) to 2.6 min (32 atoms, 120 k-points, spin-polarised, 8 steps) on 16 vCPUs (AMD EPYC), summing to 5.1 min.", "r²SCAN single point, 2 runs (16 atoms, light settings): 10 s (192 k-points) and 12 s (180 k-points) on 4 vCPUs (AMD EPYC).", "r²SCAN single point, 100 runs: from 9 s (16 atoms, 144 k-points, spin-polarised, light settings) to 2.4 min (32 atoms, 96 k-points, spin-polarised, light settings) on 16 vCPUs, summing to 43 min.", "r²SCAN single point, with its SCF unconverged (16 atoms, 48 k-points, spin-polarised): 2.1 min on 4 vCPUs (AMD EPYC).", "r²SCAN single point with band energies (16 atoms, 968 k-points, bands at 202 k-points, spin-polarised): 69 s on 16 vCPUs (AMD EPYC).", "Together these used 15 vCPU-hours."]}}